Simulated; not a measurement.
{"formula": "LaIr2As2", "space_group": "P4/nmm", "property": "core-level shift in X-ray photoemission", "of": {"line": "La 3d", "reference": "fcc lanthanum, in space group 225"}, "method": {"name": "r²SCAN without spin–orbit coupling, with a core electron lifted to the Fermi level on one atom in a supercell of 40 atoms, and the valence electrons relaxed (ΔSCF). Our own script subtracts the reference crystal's result", "program": "VASP 6.6.1", "known_error": "We have set no line of La against a measurement, and it may miss by more than other elements' did. In our tests on 43 lines of metals it missed the measured shifts by 0.3 eV on average, and Pd's and Pt's in intermetallics were about 0.6 too high."}, "notes": ["A real line of La is often split, since a hole can change the filling of the f shell or couple to it, and this gives only one energy for it. The shell needn't screen the hole here as it does in the reference, which can itself shift the line by 1 eV or more. In our tests, a second code's shift was 0.7 eV lower than VASP's for La in LaN, and 1.2 for Ce in CeO₂.", "A positive shift is a higher binding energy than the reference's. The initial-state part is from the level's depth in the ground state, and the screening part is positive where the hole is screened less well than in the reference. Satellites, vibrations and surfaces are left out.", "The level's depth is from the crystal's own cell, and the screening part from two runs of the supercell with the same settings, with the hole and without. There the hole's atom is a species of its own, and the others may have softer PAW files.", "The reference was calculated at its structure as relaxed in r²SCAN."], "values": {"binding_energy_shift_eV": 0.14, "initial_state_part_eV": -0.52, "screening_part_eV": 0.67, "counted_from": "the Fermi level", "reference_counted_from": "the Fermi level"}, "structure": {"origin_choice": 2, "cell": {"a": 4.318, "c": 10.017}, "sites": [["La", "2c", 0.25, 0.25, 0.2544], ["Ir", "2a", 0.75, 0.25, 0], ["Ir", "2c", 0.25, 0.25, 0.616], ["As", "2b", 0.75, 0.25, 0.5], ["As", "2c", 0.25, 0.25, 0.8615]], "relaxed_in": "r²SCAN", "starting_structure": "a calculated one from the Materials Project"}, "ground_state": {"method": "r²SCAN", "program": "our DFT code", "energy_above_hull_meV_per_atom": 9, "magnetic_order": "none"}, "notes_on_the_results": {"notes": ["Only the shift is given, since we have no measured line of the reference to set a scale."]}, "run_times": {"this_property": ["VASP, r²SCAN ground state with its core levels, 2 runs: 25 s (1 atom, 18×18×18 k-mesh) and 4.1 min (10 atoms, 486 k-points) on 16 vCPUs (AMD EPYC).", "VASP, r²SCAN ΔSCF core-level binding energy from a ground state and a core-hole run, 2 runs: 32 min (27 atoms, 3×3×3 k-mesh) and 79 min (40 atoms, 36 k-points) on 16 vCPUs.", "Together these used 31 vCPU-hours.", "Its runs, timed or not, include those on its reference."]}}